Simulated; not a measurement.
{"formula": "Bi2MgMnS4Br2", "space_group": "C2/m", "property": "effective masses", "method": {"name": "r²SCAN without spin–orbit coupling or phonons, as the bare bands' conductivity masses, averaged over each edge's carriers at 300 K", "program": "The DFT code and BoltzTraP2 26.3.1", "known_error": "We have no test on magnets, whose masses depend strongly on the functional."}, "notes": ["A carrier's mass is the harmonic mean over directions.", "The distance to the next band is the least at one k-point, among the states within 0.1 eV of the edge.", "The masses are averaged over magnetic domains.", "Spin–orbit coupling on its heavy atoms can change the masses markedly.", "The moments are held in their order, which a real crystal may have lost at 300 K. Another order, even of nearly the same energy, can halve or double a heavy mass.", "The remaining notes are on the crystal's structure and ground state.", "A non-collinear magnetic order, of which none was calculated, may be lower.", "Without spin–orbit coupling, the gap in r²SCAN of a compound of Pb, Bi or Po can be far wider than the real one, as it is in PbTe and Bi₂Te₃.", "With spin–orbit coupling a gap in r²SCAN is usually too narrow, so it needn't be nearer the real one than the gap without.", "r²SCAN can choose the wrong magnetic order, or give one to a crystal that really has none."], "values": {"electron_mass_mₑ": 0.5, "electron_masses_by_direction_mₑ": {"along b": 0.23, "along c": 0.77, "along a": 2.8}, "electron_density_of_states_mass_mₑ": 0.81, "effective_density_of_conduction_states_at_300_K_per_cm3": 1.8e+19, "distance_to_the_next_conduction_band_of_its_spin_eV": 0.36, "hole_mass_mₑ": 1.0, "hole_masses_by_direction_mₑ": {"at 2° from a": 0.68, "along b": 0.76, "at 2° from the normal to the ab plane": 5.0}, "hole_density_of_states_mass_mₑ": 2.8, "effective_density_of_valence_states_at_300_K_per_cm3": 1.2e+20, "distance_to_the_next_valence_band_of_its_spin_eV": 0.21}, "structure": {"cell": {"a": 12.723, "b": 3.932, "c": 9.565, "beta": 91.51}, "sites": [["Bi", "4i", 0.2871, 0, 0.6958], ["Mg", "2a", 0, 0, 0], ["Mn", "2c", 0, 0, 0.5], ["S", "4i", 0.0715, 0, 0.2574], ["S", "4i", 0.3629, 0, 0.4463], ["Br", "4i", 0.3662, 0, 0.0624]], "relaxed_in": "r²SCAN", "starting_structure": "a calculated one from the Open Quantum Materials Database"}, "ground_state": {"method": "r²SCAN", "program": "dft", "energy_above_hull_meV_per_atom": 0, "magnetic_order": "antiferromagnetic"}, "notes_on_the_results": {"notes": ["The magnetic cell is twice as large as the crystal's primitive cell. That folds the bands, so the next band can be the same one, brought from another wavevector."]}, "run_times": {"this_property": ["r²SCAN single point with band energies, 7 runs (20 atoms, 96 k-points, spin-polarised): from 36 s (bands at 1 k-point) to 3.6 min (bands at 320 k-points) on 16 vCPUs (Intel Xeon), summing to 13 min.", "BoltzTraP2, band interpolation and Boltzmann transport (20 atoms, 8 bands, 606 irreducible k-points): 20 s on 4 vCPUs (AMD EPYC).", "Together these used 3.6 vCPU-hours."]}}